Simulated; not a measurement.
{"formula": "BaGa2Te2S2", "space_group": "Cccm", "property": "phonon spectrum", "method": {"name": "harmonic phonons by finite displacements in r²SCAN+rVV10", "program": "The DFT code for the forces and phonopy 4.13 for the interpolation, with our own scripts for the force constants and sums", "known_error": "In our tests of r²SCAN on insulators without moments, the highest optical frequency at Γ, without any longitudinal shift, was typically 1.3% from the measured one (91 crystals) and the entropy at 298 K 1.2% (62), with nine in ten within about 6 and 4%, but one soft polar mode was 30% too low."}, "notes": ["The force constants are from frozen waves at 6 distinct wavevectors, on a superlattice that is at least 12 Å across.", "The LO–TO splitting is from Born charges and ε∞ found by perturbation theory with r²SCAN.", "The sums over the modes are given whether or not the crystal survives to each temperature, and leave out anharmonicity and thermal expansion.", "An instability between the calculated wavevectors could be missed, as could a weak one to a uniform strain.", "The Debye temperature is that of a Debye spectrum with the same mean frequency, and can lie far from the usual one, which rests on the sound waves.", "The dispersion's lines are in the reciprocal axes of the conventional cell, and run from Γ up to the wave that doubles the primitive cell. A point with * is interpolated, which is least sure for the lowest branches, and can make a real mode imaginary. At ζ = 0 the longitudinal modes have their shift for that direction.", "Wavevectors q are in the reciprocal axes of the conventional cell. After ≡ comes the shortest equivalent one.", "The values leave out spin–orbit coupling.", "The remaining notes are on the crystal's structure and ground state.", "The gap in r²SCAN+rVV10 is typically 20 to 30% too narrow, by our tests."], "structure": {"cell": {"a": 6.458, "b": 11.699, "c": 11.446}, "sites": [["Ba", "4a", 0, 0, 0.25], ["Ga", "8l", 0.0193, 0.2616, 0], ["Te", "8k", 0.25, 0.25, 0.3288], ["S", "8l", 0.2288, 0.1003, 0]], "relaxed_in": "r²SCAN+rVV10", "starting_structure": "a calculated one, made by putting other elements into a structure from the Materials Project or the Crystallography Open Database and relaxing it with the learned potential PET-OMat"}, "values": {"has_imaginary_modes": false, "highest_frequency_cm-1": 357, "optical_frequencies_at_gamma_cm-1": [24, 31, 34, 52, 61, 62, 63, 68, 74, 76, 86, 100, 105, 107, 117, 127, 130, 132, 134, 145, 146, 158, 162, 168, 171, 175, 181, 211, 226, 232, 242, 274, 276, 279, 280, 329, 330, 352, 357], "frequencies_at_zone_boundary_cm-1": {"q = (0, 0, 1/2)": [19, 19, 27, 27, 34, 34, 43, 43, 69, 69, 73, 73, 79, 79, 102, 102, 112, 112, 129, 129, 133, 133, 145, 145, 164, 164, 169, 169, 179, 179, 228, 228, 243, 243, 275, 275, 279, 279, 330, 330, 354, 354], "q = (1/2, 1/2, 0)": [21, 38, 40, 48, 54, 55, 57, 67, 67, 71, 77, 78, 88, 89, 95, 97, 99, 104, 106, 121, 124, 137, 143, 147, 165, 167, 181, 182, 182, 183, 214, 215, 217, 219, 274, 277, 299, 306, 336, 346, 346, 355], "q = (1/2, 1/2, 1/2)": [22, 37, 45, 49, 50, 55, 59, 61, 72, 75, 77, 79, 80, 91, 95, 100, 101, 101, 103, 121, 126, 135, 144, 148, 165, 168, 182, 183, 184, 184, 213, 213, 218, 220, 274, 277, 298, 305, 336, 345, 350, 351], "q = (1, 0, 0) ≡ (0, 1, 0)": [28, 28, 40, 45, 54, 57, 58, 60, 62, 63, 65, 80, 96, 97, 98, 99, 107, 107, 108, 117, 134, 140, 147, 149, 155, 161, 169, 170, 176, 180, 211, 226, 232, 237, 274, 275, 279, 281, 347, 349, 352, 357], "q = (1, 0, 1/2) ≡ (0, 1, 1/2)": [38, 38, 43, 43, 46, 46, 61, 61, 65, 65, 73, 73, 97, 97, 98, 98, 107, 107, 108, 108, 136, 136, 148, 148, 160, 160, 170, 170, 178, 178, 229, 229, 230, 230, 275, 275, 280, 280, 349, 349, 352, 352]}, "dispersion_cm-1": {"(ζ, 0, 0)": {"ζ = 0": [0, 0, 0, 24, 33, 35, 52, 61, 62, 63, 69, 74, 76, 86, 100, 105, 107, 118, 127, 130, 132, 134, 145, 146, 158, 162, 171, 173, 175, 181, 211, 226, 232, 242, 276, 279, 280, 313, 330, 342, 352, 357], "ζ = 1/2*": [37, 42, 46, 46, 49, 50, 58, 62, 67, 68, 78, 79, 80, 90, 97, 99, 102, 103, 107, 122, 123, 137, 145, 146, 166, 167, 182, 182, 183, 183, 214, 214, 218, 218, 275, 275, 302, 304, 339, 340, 348, 355], "ζ = 1": [28, 28, 40, 45, 54, 57, 58, 60, 62, 63, 65, 80, 96, 97, 98, 99, 107, 107, 108, 117, 134, 140, 147, 149, 155, 161, 169, 170, 176, 180, 211, 226, 232, 237, 274, 275, 279, 281, 347, 349, 352, 357]}, "(0, ζ, 0)": {"ζ = 0": [0, 0, 0, 24, 31, 35, 54, 61, 62, 63, 68, 74, 76, 90, 100, 105, 107, 117, 127, 132, 134, 141, 145, 146, 158, 162, 168, 175, 175, 181, 211, 226, 232, 242, 274, 276, 279, 280, 329, 352, 352, 357], "ζ = 1/2*": [18, 22, 37, 39, 42, 49, 56, 59, 61, 62, 63, 78, 81, 93, 98, 102, 103, 112, 121, 130, 133, 140, 146, 147, 157, 162, 169, 173, 175, 181, 211, 226, 232, 240, 274, 275, 279, 280, 337, 352, 352, 357], "ζ = 1": [28, 28, 40, 45, 54, 57, 58, 60, 62, 63, 65, 80, 96, 97, 98, 99, 107, 107, 108, 117, 134, 140, 147, 149, 155, 161, 169, 170, 176, 180, 211, 226, 232, 237, 274, 275, 279, 281, 347, 349, 352, 357]}, "(0, 0, ζ)": {"ζ = 0": [0, 0, 0, 24, 31, 35, 52, 61, 62, 68, 71, 74, 76, 86, 100, 105, 107, 117, 127, 130, 132, 134, 145, 146, 158, 168, 169, 171, 175, 181, 226, 232, 242, 244, 274, 276, 279, 280, 329, 330, 352, 357], "ζ = 1/4*": [10, 15, 23, 25, 27, 33, 45, 57, 65, 70, 72, 75, 75, 84, 101, 104, 108, 115, 128, 130, 132, 134, 145, 145, 160, 168, 168, 170, 176, 181, 226, 231, 243, 244, 274, 276, 279, 280, 329, 330, 353, 356], "ζ = 1/2": [19, 19, 27, 27, 34, 34, 43, 43, 69, 69, 73, 73, 79, 79, 102, 102, 112, 112, 129, 129, 133, 133, 145, 145, 164, 164, 169, 169, 179, 179, 228, 228, 243, 243, 275, 275, 279, 279, 330, 330, 354, 354]}}, "density_of_states": {"bin_width_cm-1": 20, "percent_of_modes": [0, 6, 11, 12, 8, 8, 7, 5, 9, 4, 4, 6, 0, 5, 3, 1, 2, 7]}, "mean_frequency_cm-1": 154, "mean_frequency_by_element_cm-1": {"Ba": 75, "Ga": 170, "Te": 106, "S": 225}, "debye_temperature_of_the_mean_frequency_K": 295, "widest_gap_cm-1": 30, "branch_groups": [{"branches": 24, "range_cm-1": [0, 149], "kinetic_energy_percent": {"Te": 38, "Ba": 25, "Ga": 22, "S": 15}}, {"branches": 6, "range_cm-1": [155, 185], "kinetic_energy_percent": {"Te": 34, "Ga": 32, "S": 32}}, {"branches": 4, "range_cm-1": [211, 244], "kinetic_energy_percent": {"Ga": 66, "Te": 19, "S": 15}}, {"branches": 4, "range_cm-1": [274, 313], "kinetic_energy_percent": {"S": 73, "Ga": 27}}, {"branches": 4, "range_cm-1": [329, 357], "kinetic_energy_percent": {"S": 72, "Ga": 28}}], "zero_point_energy_meV_per_atom": 28.6, "vibrational_free_energy_meV_per_atom": {"50 K": 27, "100 K": 21, "200 K": -3, "298 K": -37, "600 K": -188, "1000 K": -446}, "vibrational_entropy_J_per_K_mol_atoms": {"50 K": 6.7, "100 K": 15.9, "200 K": 29.5, "298 K": 38.6, "600 K": 55.5, "1000 K": 68.1}, "isochoric_heat_capacity_J_per_K_mol_atoms": {"50 K": 9.8, "100 K": 16.8, "200 K": 22.0, "298 K": 23.5, "600 K": 24.6, "1000 K": 24.8}, "isochoric_specific_heat_at_298_K_J_per_g_K": 0.276, "mean_on_site_force_constant_N_per_m": {"Ba": 56, "Ga": 154, "Te": 108, "S": 113}, "rms_displacement_along_one_axis_at_298_K_Å": {"Ba": 0.138, "Ga": 0.118, "Te": 0.122, "S": 0.122}, "rms_displacement_along_one_axis_at_0_K_Å": {"Ba": 0.045, "Ga": 0.046, "Te": 0.042, "S": 0.056}, "rms_displacement_by_axis_at_298_K_Å": {"Ba": {"a": 0.158, "b": 0.111, "c": 0.142}, "Ga": {"a": 0.093, "b": 0.133, "c": 0.124}, "Te": {"a": 0.109, "b": 0.146, "c": 0.107}, "S": {"a": 0.114, "b": 0.12, "c": 0.131}}}, "ground_state": {"method": "r²SCAN+rVV10", "program": "dft", "energy_above_hull_meV_per_atom": 49, "magnetic_order": "none"}, "notes_on_the_results": {"notes": ["The optical frequencies at Γ are without the shift of the longitudinal modes, which takes none above the highest.", "The zone's boundary is listed only where a wave doubles the cell. The softest mode there has 43% of its kinetic energy on Te, 31% on Ba and 17% on Ga, and moves the atoms mostly along b. Ba moves furthest."]}, "run_times": {"this_property": ["r²SCAN+rVV10 single point, 58 runs: from 12 s (14 atoms, 64 k-points) to 34 s (28 atoms, 32 k-points) on 16 vCPUs (AMD EPYC), summing to 24 min.", "r²SCAN DFPT permittivity and Born charges with their ground state (14 atoms, 48 k-points, further k-points of its own for the field's response): 74 s on 16 vCPUs (AMD EPYC).", "phonopy, phonon spectrum and thermal properties from given force constants (14 atoms): 2 s on 4 vCPUs (AMD EPYC).", "phonopy, phonon density of states from given force constants (14 atoms): 1 s on 4 vCPUs (AMD EPYC).", "phonopy, phonon dispersion from given force constants (14 atoms): 1 s on 4 vCPUs (AMD EPYC).", "Together these used 6.8 vCPU-hours."]}}